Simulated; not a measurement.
{"material": "amorphous Dy₀.₉Hf₀.₁O₁.₅₅ on GaP", "family": "amorphous insulators on silicon, germanium and other cubic channels", "design": {"channel": "GaP", "host": "Dy", "guest": "Hf", "share": 0.1, "nitrogen": 0}, "what": "one cell of amorphous Dy₀.₉Hf₀.₁O₁.₅₅", "formula": "Dy34Hf4O59", "method": "Quenched from the melt with the learned potential PET-MAD, which also gave the vibrations, and relaxed with its cell in r²SCAN (our DFT code). The gap with vibrations is from one snapshot, so its difference from the gap at rest is noisy. A gap is at Γ. It passes over one filled level for every 20 anions, and up to as many empty ones that are spread over fewer than ten atoms. The optical permittivity is from r²SCAN in VASP.", "check_against_measurements": {"summary": "This method failed its check, against internal photoemission from one group on 12 channels and photoemission from seven groups on silicon. Between channels, a change in the insulator's conduction edge over the channel's valence edge was 0.68 eV off (root mean square), where 0.5 was allowed and predicting no change gives 0.70. A change of insulator was 0.69 eV off for electrons, against 0.64, and 0.87 for holes, against 0.92. Without silica, both were about twice as far off as predicting no change. Against internal photoemission, the conduction edges of insulators other than silica lay 0.5 eV too low on silicon, on average, and 0.5 eV too high on germanium. Barriers for holes were 0.7 eV too high on average, and Al₂O₃'s and HfO₂'s on silicon 0.9 to 2.3 eV too high. Nine of the alloy channels weren't compared, SiGe among them. The channel's gap, which the barrier for electrons subtracts, is unchecked, as are the density, the permittivity and the bonds.", "properties": {}}, "known_limit": "Where our DFT code holds a lanthanide's 4f shell in the core, it uses pslibrary's PAW files with an added f projector. That projector was set by agreement with VASP, so a repeat in VASP isn't wholly independent.", "caveats": ["The learned potential treated Dy as Y. DFT has Dy with its 4f shell in the core, so the edges leave out any 4f levels.", "By our own rule, a cell is partly crystallised if its cations' strongest Bragg peak is over half a perfect crystal's. Glassy ones have 0.15 to 0.4 of it, and some lie between.", "The hybrid's gaps of these glasses can miss those of real films by about 2 eV either way. Silica's is 9.9 eV against a measured 8.9 (Afanas'ev and Stesmans, 2000)."], "quench_ps": 13.8, "partly_crystallised": false, "density_g_cm3": 8.245, "optical_permittivity_zz": 3.794, "gap_ev": {"r2scan": 4.036, "hse06": 5.029, "dielectric_dependent_pbe0": 5.881, "dielectric_dependent_pbe0_with_vibrations": 5.559}, "cations": {"Dy": {"anions_around": 6.294, "median_bond_angstrom": 2.29}, "Hf": {"anions_around": 5.75, "median_bond_angstrom": 2.063}}, "largest_force_left_ev_angstrom": 0.034, "structure_from_learned_potential": {"lattice_angstrom": [[11.338, 0.0, 0.0], [0.0, 11.338, 0.0], [0.0, 0.0, 11.338]], "sites_fractional": [["O", 0.6984, 0.6876, 0.1399], ["O", 0.7064, 0.3696, 0.7087], ["O", 0.1105, 0.5692, 0.4733], ["O", 0.4882, 0.9095, 0.3662], ["Dy", 0.809, 0.0442, 0.3048], ["Hf", 0.5157, 0.0649, 0.2695], ["O", 0.876, 0.1813, 0.1866], ["Dy", 0.0056, 0.6435, 0.3113], ["Dy", 0.5079, 0.3454, 0.2906], ["O", 0.947, 0.6641, 0.1233], ["O", 0.4706, 0.8175, 0.6134], ["Dy", 0.5239, 0.127, 0.7725], ["O", 0.1375, 0.1071, 0.2225], ["O", 0.8206, 0.6077, 0.3641], ["O", 0.1371, 0.5901, 0.9822], ["Dy", 0.0508, 0.1663, 0.5739], ["Hf", 0.3352, 0.9328, 0.6153], ["O", 0.4558, 0.0669, 0.5874], ["Dy", 0.0332, 0.2558, 0.2771], ["Dy", 0.4587, 0.5774, 0.5402], ["O", 0.7114, 0.8384, 0.651], ["O", 0.1588, 0.2966, 0.4523], ["Dy", 0.6023, 0.7099, 0.7551], ["O", 0.1216, 0.6096, 0.7262], ["Dy", 0.3375, 0.7945, 0.3118], ["Dy", 0.076, 0.9444, 0.3256], ["Dy", 0.8224, 0.7423, 0.5256], ["O", 0.411, 0.3981, 0.4651], ["Dy", 0.9764, 0.4797, 0.0548], ["O", 0.7691, 0.756, 0.8676], ["O", 0.9935, 0.8287, 0.9229], ["Hf", 0.4108, 0.9221, 0.9627], ["O", 0.5533, 0.5041, 0.1876], ["Dy", 0.1151, 0.743, 0.5726], ["Dy", 0.241, 0.4394, 0.0606], ["Dy", 0.6776, 0.1329, 0.0239], ["Dy", 0.7595, 0.4526, 0.545], ["O", 0.6654, 0.9708, 0.1763], ["Dy", 0.4567, 0.4102, 0.8413], ["O", 0.6412, 0.1021, 0.39], ["O", 0.9652, 0.0702, 0.7305], ["Dy", 0.9692, 0.1366, 0.0203], ["Dy", 0.5229, 0.6356, 0.0425], ["Dy", 0.2358, 0.1976, 0.8132], ["Dy", 0.2391, 0.4616, 0.3703], ["O", 0.2304, 0.8239, 0.7096], ["O", 0.6024, 0.5463, 0.883], ["O", 0.1579, 0.7782, 0.2459], ["O", 0.4731, 0.7686, 0.8956], ["O", 0.7963, 0.4358, 0.1052], ["O", 0.587, 0.2682, 0.901], ["O", 0.355, 0.0134, 0.8141], ["O", 0.4064, 0.5666, 0.7193], ["O", 0.3955, 0.2699, 0.7159], ["O", 0.2465, 0.8348, 0.9499], ["Dy", 0.6122, 0.9601, 0.5344], ["Dy", 0.6235, 0.8093, 0.2655], ["O", 0.5618, 0.0129, 0.9266], ["O", 0.3173, 0.2934, 0.9609], ["Dy", 0.7356, 0.4125, 0.9064], ["O", 0.8333, 0.2372, 0.9203], ["O", 0.0791, 0.3055, 0.0758], ["O", 0.3719, 0.5385, 0.9657], ["O", 0.3502, 0.6281, 0.3921], ["Hf", 0.7238, 0.524, 0.2333], ["O", 0.8223, 0.0024, 0.9667], ["O", 0.6423, 0.6109, 0.5741], ["O", 0.965, 0.8184, 0.6793], ["O", 0.68, 0.4096, 0.3654], ["O", 0.908, 0.4904, 0.8776], ["O", 0.4552, 0.7738, 0.1584], ["O", 0.5632, 0.2043, 0.1676], ["O", 0.2181, 0.0846, 0.6277], ["O", 0.0876, 0.4741, 0.2395], ["O", 0.3915, 0.1688, 0.3373], ["O", 0.3914, 0.0145, 0.1214], ["Dy", 0.3437, 0.2219, 0.5261], ["Dy", 0.1091, 0.762, 0.0625], ["O", 0.9104, 0.3158, 0.5731], ["O", 0.1164, 0.3002, 0.713], ["O", 0.14, 0.0836, 0.9413], ["Dy", 0.9411, 0.6627, 0.8054], ["O", 0.3203, 0.3644, 0.2151], ["Dy", 0.8236, 0.219, 0.7266], ["Dy", 0.2797, 0.6642, 0.8352], ["Dy", 0.0515, 0.4553, 0.6245], ["Dy", 0.2864, 0.1744, 0.1299], ["O", 0.7385, 0.8737, 0.4064], ["O", 0.8927, 0.5786, 0.6234], ["O", 0.9367, 0.9193, 0.1938], ["O", 0.9911, 0.7954, 0.4326], ["Dy", 0.8224, 0.9317, 0.7773], ["O", 0.2378, 0.8828, 0.4702], ["O", 0.698, 0.0767, 0.6939], ["Dy", 0.1133, 0.938, 0.8165], ["Dy", 0.8283, 0.825, 0.0524], ["O", 0.9743, 0.0939, 0.4076]]}, "structure_after_r2scan": {"lattice_angstrom": [[11.552, -0.247, -0.252], [-0.247, 11.254, 0.117], [-0.252, 0.117, 11.138]], "sites_fractional": [["O", 0.6966, 0.6932, 0.1414], ["O", 0.7081, 0.3634, 0.7044], ["O", 0.1148, 0.5697, 0.4766], ["O", 0.492, 0.9087, 0.3645], ["Dy", 0.8097, 0.0434, 0.3104], ["Hf", 0.5192, 0.0733, 0.2707], ["O", 0.8747, 0.1772, 0.1782], ["Dy", 0.0008, 0.6388, 0.3129], ["Dy", 0.4955, 0.35, 0.2865], ["O", 0.948, 0.6592, 0.1182], ["O", 0.4728, 0.8218, 0.6174], ["Dy", 0.5287, 0.1287, 0.7756], ["O", 0.1284, 0.1012, 0.2148], ["O", 0.8207, 0.6014, 0.367], ["O", 0.1309, 0.5831, 0.9852], ["Dy", 0.051, 0.1708, 0.5777], ["Hf", 0.3406, 0.9336, 0.6191], ["O", 0.4586, 0.0699, 0.5858], ["Dy", 0.0374, 0.2515, 0.274], ["Dy", 0.4604, 0.5755, 0.5345], ["O", 0.7172, 0.8391, 0.6493], ["O", 0.1611, 0.2903, 0.4485], ["Dy", 0.6029, 0.7123, 0.7516], ["O", 0.1192, 0.6141, 0.733], ["Dy", 0.3353, 0.8036, 0.3057], ["Dy", 0.0735, 0.9429, 0.3279], ["Dy", 0.8235, 0.745, 0.5261], ["O", 0.4058, 0.4, 0.4615], ["Dy", 0.9699, 0.468, 0.0574], ["O", 0.7761, 0.7489, 0.8662], ["O", 0.9976, 0.8362, 0.9279], ["Hf", 0.4177, 0.9157, 0.9747], ["O", 0.5477, 0.5107, 0.1854], ["Dy", 0.1143, 0.7442, 0.5741], ["Dy", 0.2357, 0.4319, 0.0493], ["Dy", 0.687, 0.1389, 0.034], ["Dy", 0.7596, 0.4541, 0.5417], ["O", 0.6597, 0.982, 0.1794], ["Dy", 0.4518, 0.4099, 0.8432], ["O", 0.6492, 0.1029, 0.3956], ["O", 0.9722, 0.0779, 0.7455], ["Dy", 0.9718, 0.1274, 0.0165], ["Dy", 0.5233, 0.6384, 0.0359], ["Dy", 0.2441, 0.1917, 0.8079], ["Dy", 0.2338, 0.4631, 0.3689], ["O", 0.2333, 0.825, 0.7112], ["O", 0.5985, 0.547, 0.8813], ["O", 0.1515, 0.7782, 0.2486], ["O", 0.4735, 0.7707, 0.8873], ["O", 0.7874, 0.4394, 0.1033], ["O", 0.5864, 0.2727, 0.9046], ["O", 0.3585, 0.0131, 0.8147], ["O", 0.4033, 0.5673, 0.7131], ["O", 0.3989, 0.2677, 0.7139], ["O", 0.2504, 0.8302, 0.9501], ["Dy", 0.6122, 0.9614, 0.5368], ["Dy", 0.6179, 0.8151, 0.261], ["O", 0.5599, 0.018, 0.9391], ["O", 0.3196, 0.2935, 0.9578], ["Dy", 0.7306, 0.4147, 0.8993], ["O", 0.8332, 0.2397, 0.9246], ["O", 0.0774, 0.302, 0.0695], ["O", 0.3692, 0.5388, 0.963], ["O", 0.3537, 0.6322, 0.38], ["Hf", 0.7181, 0.5237, 0.2316], ["O", 0.8208, 0.9981, 0.9686], ["O", 0.6437, 0.6098, 0.5739], ["O", 0.9725, 0.8243, 0.6811], ["O", 0.6687, 0.4106, 0.3661], ["O", 0.9069, 0.485, 0.8724], ["O", 0.4513, 0.7854, 0.1385], ["O", 0.5664, 0.2141, 0.1692], ["O", 0.2149, 0.0813, 0.6261], ["O", 0.069, 0.4631, 0.249], ["O", 0.3966, 0.1697, 0.3373], ["O", 0.3862, 0.0132, 0.1295], ["Dy", 0.3415, 0.2195, 0.5213], ["Dy", 0.1141, 0.7536, 0.0602], ["O", 0.9118, 0.3182, 0.575], ["O", 0.1275, 0.3048, 0.7123], ["O", 0.1541, 0.0833, 0.952], ["Dy", 0.9448, 0.6623, 0.8089], ["O", 0.305, 0.3639, 0.2155], ["Dy", 0.8265, 0.22, 0.73], ["Dy", 0.286, 0.6666, 0.8317], ["Dy", 0.0501, 0.4595, 0.6307], ["Dy", 0.2745, 0.1626, 0.1185], ["O", 0.7356, 0.8737, 0.4059], ["O", 0.8965, 0.5824, 0.6237], ["O", 0.9251, 0.9179, 0.2045], ["O", 0.9882, 0.7923, 0.4326], ["Dy", 0.8313, 0.9311, 0.7809], ["O", 0.2428, 0.8815, 0.4678], ["O", 0.7, 0.0739, 0.7022], ["Dy", 0.1224, 0.9368, 0.8176], ["Dy", 0.8343, 0.8171, 0.0556], ["O", 0.9788, 0.0934, 0.408]]}, "run_times": ["r²SCAN and HSE06 on the channel's crystal in our DFT code (8 atoms): 15 s on 16 vCPUs (AMD EPYC).", "melt, quench and vibrations of the glass with PET-MAD, 6 runs (97 atoms): 1,335 to 1,439 s each on 4 vCPUs (AMD EPYC).", "r²SCAN relaxation of the glass in our DFT code, 6 runs (97 atoms): 155 to 1,156 s each on 16 vCPUs (AMD EPYC, Intel Xeon).", "levels of the glass in our DFT code, once with HSE06 and twice with dielectric-dependent PBE0, 6 runs (97 atoms): 269 to 826 s each on 16 vCPUs (AMD EPYC, Intel Xeon).", "melt and quench of the insulator on the channel with PET-MAD, 10 runs (212 atoms): 507 to 1,205 s each on 16 vCPUs (AMD EPYC, Intel Xeon).", "r²SCAN relaxation of the stack in our DFT code, 10 runs (212 atoms): 209 to 507 s each on 16 vCPUs (AMD EPYC, Intel Xeon)."]}